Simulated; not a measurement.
{"formula": "Cu2MgSnSe4", "space_group": "I-4", "property": "point defect", "of": {"defect": "Mg vacancy"}, "method": {"name": "HSE06 supercell at one k-point, with the atoms held where r²SCAN left them after a search in PBEsol, and corrected for its size", "program": "VASP 6.6.1, with our DFT code for the band gap and the permittivities, and pydefect 0.10.1 for the correction", "known_error": "This sort of defect wasn't checked systematically, but donors' levels deeper than 0.1 eV were 0.3 eV from measured ones on average, and anion vacancies' 0.5 eV."}, "notes": ["Charges from +2 to −2 were calculated, in a supercell of 48 atoms whose images lie 10.8 Å apart. There, at one mean-value k-point, away from Γ, VASP relaxed 21 defect structures with PBEsol, and then, with r²SCAN, the best at each charge that the defect held. A relaxation stops, often at its first step in the second functional, once it is predicted to gain under 4 meV more in the first or 8 meV in the second, and that gain is counted. One that runs out of steps may have up to 50 meV left. The size correction (after Kumagai and Oba) uses a static permittivity of 12.0 to 12.1 by axis, from our DFT code's perturbation theory with r²SCAN. That functional gives this crystal a direct gap of only 0.27 eV, so the permittivity is a rough one, from a coarse k-mesh that avoids the points of high symmetry.", "At a charge of 0 or above, the vacancy's holes can bond the anions around it in many ways. So further starting structures brought those anions together, or moved one towards the empty site. The most promising new structures, if any, were also relaxed in r²SCAN, and count where it finds them clearly lower. A still lower one isn't ruled out.", "The remaining notes are on the crystal's structure and ground state.", "r²SCAN puts Cu's and Ag's filled d levels too high, so such a compound's gap is typically 0.6 to 1.1 eV too narrow, and can close."], "caution": "Some of these results are doubtful; see the notes after them.", "values": {"host_band_gap_eV": 0.97}, "structure": {"cell": {"a": 5.754, "c": 11.597}, "sites": [["Cu", "2a", 0, 0, 0], ["Cu", "2c", 0, 0.5, 0.25], ["Mg", "2b", 0, 0, 0.5], ["Sn", "2d", 0, 0.5, 0.75], ["Se", "8g", 0.2267, 0.25, 0.1239]], "relaxed_in": "r²SCAN", "starting_structure": "a calculated one from the Open Quantum Materials Database"}, "ground_state": {"method": "r²SCAN", "program": "our DFT code", "energy_above_hull_meV_per_atom": 21, "magnetic_order": "none"}, "notes_on_the_results": {"notes": ["VASP then ran HSE06 on four of the defect's structures and on the perfect cell, with the atoms held. Those are the states that were stable in r²SCAN or might become so, and the hybrid hasn't tested any other charge. The valence-band top is the perfect cell's highest level, moved by r²SCAN's step from its k-point to the true top, and the gap of 1.0 eV is HSE06's by our DFT code. These values leave out spin–orbit coupling, which narrows the ground state's gap by 0.03 eV.", "At a charge of 0 it was run only without spin, between two states that have spin. So a lower state there may have been missed, and the level that skips it isn't settled.", "A charge of +1 isn't counted, since its last carriers are probably the band's own, which only so small a cell holds near the defect.", "A carrier is widely spread in the hybrid. In so small a cell its exchange with itself and the size correction then make its level too deep, so that isn't settled. In our tests such acceptors came out 0.15 to 0.35 eV deeper than measured.", "As the Fermi level rises through the gap, the defect's charge seems to go from +1 to −1, then −2. (+1/−1) isn't settled, and came out 0.03 eV above the valence-band top and 0.94 eV below the conduction-band bottom. It takes more than one electron at once, but there the charge 0 lies 0.02 eV higher, so near that a negative U isn't shown. (−1/−2) isn't settled, and came out 0.54 eV above the valence-band top and 0.43 eV below the conduction-band bottom.", "Counting from the valence-band top, the study from r²SCAN's energies, in the same gap, has (0/−1) at 0.22 eV; (−1/−2) at 0.29 eV.", "At a charge of −2, its 4 nearest Se (at first 2.57 Å away) move about 0.2 Å inwards. At a charge of −1, with one unpaired electron and 56% of the atoms' spin on two Se and three Cu, its 4 nearest Se (at first 2.57 Å away) move about 0.2 Å inwards. At a charge of +1, with one unpaired electron and 64% of the atoms' spin on two Se and three Cu, its 4 nearest Se (at first 2.57 Å away) move by 0.1 to 0.6 Å inwards, and two Se have formed a bond of 2.48 Å.", "At a charge of −1 a carrier has a wide orbital, which in so small a cell gains up to 0.11 eV too much by exchange with itself, so it may be bound that much less.", "The study in r²SCAN has these doubts, which the hybrid hasn't tested. With the Fermi level at the valence-band top, Cu on Mg's site and a distant vacancy of Cu together cost 0.8 eV less, so there this vacancy may turn into such a pair."]}, "run_times": {"this_property": ["Our DFT code, r²SCAN single point (8 atoms, 4×4×4 k-mesh): 11 s on 4 vCPUs (AMD EPYC).", "Our DFT code, HSE06 single point with band energies, 2 runs (8 atoms, 75 k-points): 57 s (bands at 1 k-point) and 78 s (bands at 3 k-points) on 16 vCPUs (AMD EPYC).", "Our DFT code, HSE06 single point (8 atoms, 75 k-points): 39 s on 16 vCPUs (AMD EPYC).", "Our DFT code, r²SCAN single point with band energies (8 atoms, 5×5×5 k-mesh, bands at 4 k-points): 13 s on 4 vCPUs (AMD EPYC).", "Our DFT code, r²SCAN DFPT permittivity and Born charges with their ground state (8 atoms, 4×4×4 k-mesh): 3.1 min on 16 vCPUs (AMD EPYC).", "Our DFT code, r²SCAN DFPT Γ-point phonons with their ground state (8 atoms, 4×4×4 k-mesh): 12 min on 16 vCPUs (AMD EPYC).", "pydefect, finite-size charge corrections, 23 runs: 2 to 3 s each on 4 vCPUs, summing to 55 s.", "Its runs, timed or not, include those on the perfect crystal, and the semilocal search for the defect's structures."]}}